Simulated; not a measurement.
{"formula": "Ti2Ir2BiAs", "space_group": "Pm", "property": "self-trapping of a carrier as a small polaron", "of": {"carrier": "electron"}, "method": {"name": "r²SCAN supercell at one k-point, searched from several distortions in PBEsol, with the carrier's self-interaction avoided by taking its energy from an orbital of the distorted, neutral cell and its forces from a run with a twentieth of it", "program": "VASP 6.6.1, with our DFT code for the permittivities", "known_error": "In 34 cases in oxides and halides, of which only three were free holes, it agreed with measurement on whether a carrier traps itself."}, "notes": ["A starting distortion around a single atom was calculated for Ti, and for no other element. A lower state may have been missed, since the starting structures covered three of the eight sites of Ti.", "Only a few of the crystal's bonds and sites were distorted, so a trap elsewhere isn't ruled out.", "The values leave out spin–orbit coupling.", "The remaining notes are on the crystal's structure and ground state.", "With spin–orbit coupling a gap in r²SCAN is usually too narrow, so it needn't be nearer the real one than the gap without."], "caution": "The crystal's structure or ground state is in some doubt; see the notes after the results.", "values": {"trapping_energy_eV": 0.0}, "structure": {"cell": {"a": 10.539, "b": 4.289, "c": 10.606, "beta": 109.55}, "sites": [["Ti", "1a", 0, 0, 0], ["Ti", "1a", 0.2403, 0, 0.7553], ["Ti", "1a", 0.489, 0, 0.5099], ["Ti", "1a", 0.748, 0, 0.2739], ["Ti", "1b", 0.1194, 0.5, 0.3985], ["Ti", "1b", 0.3729, 0.5, 0.1353], ["Ti", "1b", 0.6128, 0.5, 0.8787], ["Ti", "1b", 0.8736, 0.5, 0.635], ["Ir", "1a", 0.0018, 0, 0.7563], ["Ir", "1a", 0.238, 0, 0.5174], ["Ir", "1a", 0.5071, 0, 0.2729], ["Ir", "1a", 0.7437, 0, 0.0078], ["Ir", "1b", 0.1239, 0.5, 0.1172], ["Ir", "1b", 0.3595, 0.5, 0.8732], ["Ir", "1b", 0.604, 0.5, 0.6242], ["Ir", "1b", 0.8728, 0.5, 0.4009], ["Bi", "1a", 0.2441, 0, 0.2622], ["Bi", "1a", 0.4926, 0, 0.0118], ["Bi", "1a", 0.7433, 0, 0.7555], ["Bi", "1b", 0.8746, 0.5, 0.1407], ["As", "1a", 0.9938, 0, 0.5134], ["As", "1b", 0.1202, 0.5, 0.8783], ["As", "1b", 0.3651, 0.5, 0.6342], ["As", "1b", 0.6203, 0.5, 0.39]], "relaxed_in": "r²SCAN", "starting_structure": "a calculated one from the Open Quantum Materials Database"}, "ground_state": {"method": "r²SCAN", "program": "our DFT code", "energy_above_hull_meV_per_atom": 69, "magnetic_order": "none"}, "notes_on_the_results": {"notes": ["The supercell has 72 atoms, and its images lie 10.5 Å apart. In that cell, at one mean-value k-point, away from Γ, VASP relaxed three starting distortions with PBEsol, in which none bound the electron, and then the likeliest of them with r²SCAN. In r²SCAN, at that k-point, the undistorted cell's lowest empty orbital is 77% on Ti, 10% on Ir, 6% on As and 6% on Bi, counting only what lies within spheres about the atoms, which would miss much of it if it is s-like.", "No self-trapped electron was found. From the likeliest starting structure it spread too far to count as localised in both functionals, even when the forces that it exerts on the atoms were artificially increased. So the trapping energy is given as 0. A large polaron, wider than the cell, isn't ruled out.", "The remaining notes are on the crystal's structure and ground state.", "The ground state's band edges weren't searched for again with spin–orbit coupling, so its gap with that may be too wide.", "Spin–orbit coupling narrows the gap in r²SCAN little, if at all. In our tests on such compounds of Pb, Bi or Po, that gap was typically 20 to 30% narrower than HSE06's, which may itself be too wide."]}, "run_times": {"this_property": ["Our DFT code, r²SCAN single point (24 atoms, 24 k-points): 58 s on 4 vCPUs (Intel Xeon).", "Our DFT code, r²SCAN DFPT Γ-point phonons, permittivity and Born charges with their ground state (24 atoms, 63 k-points, 250-point k-mesh for the density and further k-points of its own for the field's response): 12 min on 16 vCPUs (AMD EPYC)."]}}